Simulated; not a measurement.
{"formula": "ZrC", "space_group": "Fm-3m", "property": "the elastic constants, and the bulk, shear and Young's moduli", "method": {"name": "small strains, starting from the crystal as relaxed in r²SCAN", "program": "our DFT code", "run_in": "r²SCAN", "as_run": ["Our DFT code strained the relaxed crystal, in r²SCAN."], "in_general": "The cell is strained slightly along each independent direction, its atoms are relaxed, and the elastic constants are read from the stresses, in the ground state's own method and magnetic order. The moduli are Hill's means for a dense polycrystal at 0 K. They say how a perfect crystal gives at first, and nothing of when it yields or breaks. Our DFT code, VASP or ABINIT gives the forces and stresses, and our own scripts fit the constants to them. Outside our DFT code they also relax the atoms, and they correct VASP's stress for its cutoff."}, "notes": ["Our DFT code strained the relaxed crystal, in r²SCAN."], "values": {"bulk_modulus_in_GPa": 231, "shear_modulus_in_GPa": 172, "Young's_modulus_in_GPa": 413}, "structure": {"cell": {"a": 4.711}, "sites": [["Zr", "4a", 0, 0, 0], ["C", "4b", 0.5, 0.5, 0.5]], "relaxed_in": "r²SCAN", "starting_structure": "a measured one from the Crystallography Open Database"}, "notes_on_the_results": {"notes": ["Elastic constants in GPa (atoms relaxed under strains of about 2%): C₁₁ = 473, C₁₂ = 109, C₄₄ = 165.", "A polycrystal, by Hill's mean: bulk modulus 231 GPa, shear modulus 172 GPa, Young's modulus 413 GPa, Poisson's ratio 0.20."]}, "run_times": {"this_calculation": ["Our DFT code, r²SCAN relaxation in a fixed cell for the elastic constants, 2 runs (2 atoms, 25×25×25 k-mesh, 1 step): 6 to 31 s each on 16 vCPUs (Intel Xeon)."]}}